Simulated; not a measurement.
{"film": "Mo", "face": "Mo(321)", "precursor": "MoF6", "co_reactants": ["NH3"], "about": "A calculated cycle of thermal atomic layer deposition (ALD), in growth on one face of the film itself, so it says nothing of nucleation on another material. Its values are calculated, and use a measurement only where they say so. The precursor and the process may never have been tried, and volatility wasn't calculated. * marks an adsorbed species, (g) a gas and (s) a solid. Formulas show which atoms are joined, and no multiple bonds.", "caveat": "In rev-vdW-DF2's tests of this slab with Cl, CO and an adatom, a finer k-mesh than the energies' moved an energy of adsorption by up to 0.02 eV (0.9%), a wider cell (where the site was the same) by 0.010 eV (0.5%), and more held layers by 0.007 eV (0.4%), where the percentages are of those energies' mean size.", "series": ["Thermal ALD on Mo(321) with NH3, in which the metal's precursor changes", "Thermal ALD on Mo(321) from MoF6, in which the co-reactant changes", "Thermal ALD from MoF6 and NH3, in which the film or its face changes"], "conditions": "MoF6 at 10 Pa for 2 s, then NH3 at 100 Pa for 10 s, each followed by 5 s in vacuum.", "method": {"slab": "The slab was cut from the crystal at rev-vdW-DF2's lattice (a = 3.149 Å), and is 8.2 Å thick, with its lowest 45% of atoms held. It has narrow (110) terraces, between close-packed steps.", "dft": "Plane-wave PAW DFT in our DFT code. Each adsorbed fragment and each step was calculated alone on a slab about 11 to 14 Å wide. Learned potentials proposed poses and paths, and rev-vdW-DF2 gave the structures and the adsorbates' harmonic vibrations. r²SCAN+rVV10, optB88-vdW and RPBE are single points on those. optB88-vdW is close kin to rev-vdW-DF2, so their agreement shows little. RPBE has no dispersion, and can leave a molecule unbound on those structures, which acts as a false barrier to its landing, so its kinetics means little for bulky precursors.", "network": "The steps were listed by rule: the loss of each ligand, the scissions of small fragments, chosen transfers of H and of ligands, and the ways to volatile products. A step outside that list may be faster. A metal complex or silane that any of our cycles doses is taken only in the pose in which it lands, even where a step makes it on the face. Some have a form that is lower by 0.2 to about 2 eV, so such a step can be far too slow.", "rates": "Harmonic transition-state theory, on the adsorbates' own modes less a saddle's lowest, with those under 50 cm⁻¹ raised to that, and ideal gases with their full entropy. There's no tunnelling, and equivalent paths count once. Diffusion and a molecule's landing in its adsorbed state are assumed to have no barrier. An atom joins or leaves a solid, with no barrier, as a bare adatom. On a flat face a lone one usually lies well above the solid, so the last ligand may leave more easily at a real step or island. A metal atom can also do so with one of the face's O, as at a kink, and in a further run with one halogen. Either can give etching, which may or may not be real. Where DFT's layers of a compound film's own elements, or of Al or Zn, gather into islands, atoms also pass straight between those and the solids, which can speed etching as well as growth, though a step's values are a lone adatom's. Other atoms first have to leave theirs.", "simulation": "Our own mean-field rate equations, with 15 sites a nm² and nothing fitted to measurements, ran from the clean face for up to 100 cycles. Residues can go on building up for thousands, so even a growth that isn't marked as still changing may later fall, or stop. By-products never return, one with a metal, Si or B but no C or H leaves no faster than its vapour pressure in that functional allows (where it isn't also a reactant, and the calculated solids and 100 Pa of O2 can make it up; RPBE's is often many powers of ten above the others', and can give false etching), and the face keeps its structure. In a cycle, residues stay on top and block the face, and a solid that their chemical potentials favour is only noted. The precursor was also run by itself, on the steps that all its cycles on this face share, and once more with its metal's carbides, nitrides, oxides and phosphides free to grow and one atomic layer of the film within reach. Any carbon of its own can also become graphite, with no barrier, in a third such run, and in no other. In those three its own O, and its N except on a nitride, are crowded as its other fragments are. No other solid has a surface of its own, so the model can miss the growth of an oxide that ends a real window. The cycles ended sooner only where they repeated exactly, or were very slow to integrate. Any others are marked as still changing if their deposit varied by over 5% plus 0.005 atoms a nm² in the last 30, unless they swing. A swing's mean can depend on the time steps. Bare foreign adatoms that are under 1e-20 a site name no solid, unless the face also holds islands of them, or bare carbon chains.", "crowding": "A fragment's binding weakens as in DFT's layers of it, or of one with the same two or more atoms other than H, and steeply beyond the densest, which a small cell can make too sharp for a large ligand. Any other, and NH3, is raised by the layer's spreading pressure times its van der Waals footprint, and if it's volatile by at most its binding. Any attraction in DFT's layers is left out, unless single atoms gather into islands. A gas with a calculated vapour pressure counts as volatile above 1e-4 Pa, a sharp switch that can itself start or stop the growth. Only this cycle's own layers lend their curves, so another cycle on this face may crowd the same fragment differently. A molecule that may lie on top of the layer takes almost no room, so one that evaporates slowly can pile up past a layer. A metal complex's saddle is raised as its reactants are, and any other by the mean of its two sides. There are no hydrogen bonds between unlike species, so NH3 and H2O are hindered too much. In 5678 of our rev-vdW-DF2 calculations of a fragment or a saddle in a layer of another, made after this rule was chosen, the mean rise was 0.52 eV, and 0.80 eV by this rule, whose mean error was 0.50 eV (77% of the rises' mean size). 40% of those layers were of O, CO, Cl or F, and 75% on pure metals. A full layer can jam, since a step's products need their whole size in it, which can give a false lack of growth. Growth can be very sensitive to those sizes: making one residue 7% smaller cut one cycle's a hundredfold, and giving fragments that differ only in H their own sizes, in place of one, moved some onsets by over 200 K, in several functionals alike. The model also assumes that H crowds only H, that bare metal atoms crowd only each other, that a co-reactant's own O, N, halogen, Si, B, Al or Zn species crowd only each other (but for O beside a halide or oxide precursor), and that all the rest crowd each other. In DFT's layers those groups do crowd each other. The assumption stands in for a real layer's defects and for reactions on top of it, so the groups' amounts can add up to more than a real face holds. One further run has a single group."}, "checks_against_measurements": ["This model missed our pass mark against published processes (70% of each outcome right, and temperatures within 50 K, better than guessing their median and 75% in order). So did an earlier version, whose cases guided its changes. It ran at its own doses, on flat faces, and is fitted to no case, but wasn't built blind to any. Growth counted, self-limited or not, at any temperature that the paper tried, unless one foreign solid stayed favoured. The figures are rev-vdW-DF2's. Its new cases are too few for a pass. Of 6 processes that grew the metal, it grew it in 3, but all of those are just old cases with one more dose. In 6 that grew an oxide or a nitride, it grew no metal, but nothing else either. For 7 precursors, its temperatures of decomposition were a mean 219 K from the published ones (42% of the absolute temperature; +162 K with its sign), or 120 K (23%; +40 K) if their carbon can become graphite, against 85 K for guessing their median. Many of the published ones are only upper bounds, and one is disputed. On the old cases, which are no test of the changes, it grew the metal in 19 of the 24 that did (RPBE in 4, and rev-vdW-DF2 in 2 if every adsorbate crowds every other), and wrongly in 3 of the 11 that didn't. It was off by 78 K (16%; +58 K) in 18 lowest reported temperatures of growth, against 47 K for guessing, and by 267 K (50%; +255 K) in 8 of decomposition, or 126 K (24%; +37 K) with graphite, against 86 K. Temperatures outside 50 to 650 °C count as those ends, and without graphite 9 of the 15 precursors didn't decompose below 650 °C. Most of the processes that grew the metal burn the ligands of Ru, Rh or Ir, and none confirms the model's growth from a chloride, or of a silicide or an aluminide.", "Against the tabulated enthalpies of 26 whole reactions of 12 precursors (halides, carbonyls and RuO₄), for each molecule of precursor, the mean absolute error was 1.57 eV (47% of the mean size) in rev-vdW-DF2, 1.59 (47%) in r²SCAN+rVV10, 1.94 (57%) in optB88-vdW and 1.76 (52%) in RPBE. Every one was too far uphill in every method, so the methods' spread doesn't show this error. VASP repeated three of them in all but RPBE, and was a further 0.05 to 0.36 eV uphill (2% to 13% of the error). In rev-vdW-DF2, 93 differences between them of over 0.3 eV (5.1 on average) were 15% off, and 95% had the right sign. So rev-vdW-DF2 missed our pass mark (0.5 eV and 15%). For 3 that burn two precursors' ligands, the mean absolute error was 5.53 eV (8.9% of the mean size) in rev-vdW-DF2, 4.46 (7.1%) in r²SCAN+rVV10, 5.67 (9.1%) in optB88-vdW and 4.88 (7.8%) in RPBE. So rev-vdW-DF2 missed our pass mark (the same).", "Against 15 barriers of small molecules on Ru, Rh, Ir and NiAl, derived from measurements (three are those of functionals that match molecular beams, one of them RPBE), the mean absolute error was 0.41 eV (46% of the mean size) in rev-vdW-DF2, 0.50 (55%) in r²SCAN+rVV10, 0.35 (39%) in optB88-vdW and 0.16 (18%) in RPBE. On average rev-vdW-DF2 put the 7 from the gas 0.56 eV (77%) too low, the 5 splittings on the surface 0.29 eV (31%) too low and the 3 recombinations 0.28 eV (22%) too high. In rev-vdW-DF2, 29 differences between them of over 0.2 eV (0.87 on average) were 58% off, and 86% had the right sign. So rev-vdW-DF2 missed our pass mark (0.2 eV and 25%, with differences under 50% off and 85% right in sign). RPBE met it. Trends between faces are barely tested. No measured case had a halogen, a precursor or a large ligand, or was on Mo or a silicide.", "Against 9 binding energies of H, O and small molecules on Ru, Rh and Ir, derived from measurements, the mean absolute error was 0.33 eV (29% of the mean size) in rev-vdW-DF2, 0.49 (43%) in r²SCAN+rVV10, 0.33 (29%) in optB88-vdW and 0.29 (25%) in RPBE. In rev-vdW-DF2, all of them were too strong. RPBE's error is mostly that of NH₃ and two alkanes, which it binds too weakly or not at all. In rev-vdW-DF2, 7 differences between them of over 0.2 eV (0.61 on average) were 25% off, and 100% had the right sign. So rev-vdW-DF2 missed our pass mark (0.2 eV and 25%, with differences under 50% off and 85% right in sign). Trends between faces are barely tested. No measured case had a halogen, a precursor or a large ligand, or was on Mo or a compound."], "this_network": {"fragments": 22, "steps": {"with a saddle": 28, "with no saddle on their lowest proposed path": 1, "with an estimated top": 1, "dropped, since a fragment of theirs falls apart by itself": 1}, "layers": 6}, "how_steps_are_given": "Each functional's list is the reaction energy and the barrier (electronic, in eV), and log10 of the rate constant per second at 200, 300 and 400 °C. All are for the bare face, and count from reactants that lie apart, so crowding changes them. A rate is the constant times each reactant's coverage, and a landing's is for one site at its dose's pressure. The bonds and the prefactor are rev-vdW-DF2's, and the prefactor goes with the electronic barrier at 300 °C. The lists of fastest steps rank only scissions, chosen transfers and desorption, and not additions or most other reverse steps, which may be faster.", "cycle": {"simulation": "rev-vdW-DF2's at 425 °C", "outcome": "self-limited growth", "its last cycle's balance for each Mo atom, to two figures, without traces but with side reactions, which an endless supply of gas can make huge": "13 MoF6(g) + 2400 NH3(g) → Mo(s) + 12 MoF5(g) + 3600 H2(g) + 1200 N2(g) + 18 HF(g)", "doubt": "For its gases to leave at 425 °C, the model's crowding has to weaken their binding: MoF5's by at least 2.0 eV. On a real face they may stay, or react in another way.", "route": "One closed route along that cycle's net flows, for one unit of Mo. Others run beside it, so its net reaction needn't be the balance.", "net": {"reaction": "MoF6(g) + 2 NH3(g) → Mo(s) + N2(g) + 6 HF(g)", "electronic energy, and free energy at 200, 300 and 400 °C with each gas at 1 bar, in eV": {"rev-vdW-DF2": [3.12, 0.22, -0.34, -0.89], "r²SCAN+rVV10": [3.53, 0.62, 0.07, -0.49], "optB88-vdW": [3.42, 0.52, -0.04, -0.59], "RPBE": [2.75, -0.16, -0.71, -1.27]}, "agreement": "The functionals disagree on the sign at 300 °C, where they differ by up to 0.78 eV, or 269% of its mean size.", "by_other_methods": {"about": "Enthalpy at 298 K, partly from measurement. The gases and the solid's free atoms are in each method, in Gaussians, with rev-vdW-DF2's vibrations. The atoms condense by their elements' measured enthalpies of sublimation (CRC Handbook, 2000), and a compound forms from its elements in rev-vdW-DF2. It has no spin–orbit coupling, whose lowering of a heavy atom would put deposition further downhill. No rate or simulation uses it. Against the tabulated enthalpies of 12 reductions of gaseous halides and oxides by H₂, the mean absolute error was 0.46 eV (20% of the mean size) in ωB97M-V, 0.55 (23%) in ωB97M(2) and 0.35 (15%) in CCSD(T). So ωB97M-V missed our pass mark (0.5 eV and 15%). On the 26 reactions by which the slabs' methods were checked, the mean absolute error was 0.72 eV (21% of the mean size) in ωB97M-V, 0.85 (25%) in ωB97M(2) and 0.32 (9.4%) in CCSD(T). On the 3 that burn ligands, the mean absolute error was 1.68 eV (2.7% of the mean size) in ωB97M-V, 1.68 (2.7%) in ωB97M(2) and 0.32 (2.1%) in CCSD(T) (on the 1 that gave a value). No scored case had Rh or Ir.", "enthalpy_at_25_°C_eV": {"CCSD(T)": -0.09, "ωB97M-V": 0.56, "ωB97M(2)": 0.81}}}, "doses": [{"dose": "MoF6", "sum": "MoF6(g) → Mo(s) + 6 F*", "steps": [{"step": "MoF6(g) → MoF4* + 2 F*", "note": "No minimum was found for MoF6*, whose pieces stand for it.", "rev-vdW-DF2": [-7.3, 0.0, 3.7, 3.7, 3.7], "r²SCAN+rVV10": [-8.26, 0.0, 3.7, 3.7, 3.7], "optB88-vdW": [-7.39, 0.0, 3.7, 3.7, 3.7], "RPBE": [-5.86, 0.0, 3.7, 3.7, 3.7]}, {"step": "MoF4* → MoF3* + F*", "rev-vdW-DF2": [-0.69, 0.13, 11.6, 11.9, 12.1], "r²SCAN+rVV10": [-0.74, 0.17, 11.2, 11.5, 11.8], "optB88-vdW": [-0.68, 0.14, 11.6, 11.9, 12.0], "RPBE": [-0.84, 0.04, 12.7, 12.7, 12.8], "bonds_at_the_saddle": "Mo–F 2.57 Å", "log10_prefactor": 13.1}, {"step": "MoF3* → MoF2* + F*", "rev-vdW-DF2": [-0.69, 0.1, 12.1, 12.3, 12.5], "r²SCAN+rVV10": [-0.73, 0.13, 11.8, 12.1, 12.2], "optB88-vdW": [-0.69, 0.1, 12.2, 12.4, 12.5], "RPBE": [-0.75, 0.01, 13.0, 13.1, 13.1], "bonds_at_the_saddle": "Mo–F 2.86 Å", "log10_prefactor": 13.2}, {"step": "MoF2* → MoF* + F*", "rev-vdW-DF2": [-0.66, 0.02, 12.5, 12.6, 12.6], "r²SCAN+rVV10": [-0.66, 0.0, 12.9, 12.9, 12.9], "optB88-vdW": [-0.65, 0.03, 12.5, 12.5, 12.5], "RPBE": [-0.87, 0.0, 13.0, 13.1, 13.1], "bonds_at_the_saddle": "Mo–F 2.54 Å", "log10_prefactor": 12.7}, {"step": "MoF* → Mo* + F*", "rev-vdW-DF2": [-0.21, 0.36, 8.7, 9.4, 9.8], "r²SCAN+rVV10": [-0.3, 0.3, 9.4, 9.9, 10.3], "optB88-vdW": [-0.21, 0.36, 8.7, 9.4, 9.9], "RPBE": [-0.1, 0.44, 7.8, 8.6, 9.2], "bonds_at_the_saddle": "Mo–F 2.64 Å", "log10_prefactor": 12.5}, {"step": "Mo* → Mo(s)", "reaction_energy_eV": {"rev-vdW-DF2": -0.52, "r²SCAN+rVV10": -0.58, "optB88-vdW": -0.5, "RPBE": -0.5}}]}, {"dose": "NH3", "sum": "2 NH3(g) + 6 F* → N2(g) + 6 HF(g)", "steps": [{"step": "NH3(g) → NH3*", "times": "2", "rev-vdW-DF2": [-1.19, 0.0, 5.3, 5.2, 5.2], "r²SCAN+rVV10": [-1.3, 0.0, 5.3, 5.2, 5.2], "optB88-vdW": [-1.19, 0.0, 5.3, 5.2, 5.2], "RPBE": [-0.76, 0.0, 5.3, 5.2, 5.2]}, {"step": "NH3* + F* → NH2* + HF*", "times": "2", "rev-vdW-DF2": [0.83, 1.16, 1.0, 2.9, 4.3], "r²SCAN+rVV10": [0.9, 1.2, 0.5, 2.5, 4.0], "optB88-vdW": [0.89, 1.2, 0.6, 2.6, 4.0], "RPBE": [0.85, 1.17, 0.8, 2.8, 4.2], "bonds_at_the_saddle": "N–H 1.55 Å, H–F 1.06 Å", "log10_prefactor": 13.1}, {"step": "NH2* → NH* + H*", "times": "2", "rev-vdW-DF2": [-0.4, 1.03, 3.7, 5.3, 6.4], "r²SCAN+rVV10": [-0.48, 1.09, 3.0, 4.7, 5.9], "optB88-vdW": [-0.38, 1.11, 2.7, 4.5, 5.8], "RPBE": [-0.27, 1.25, 1.3, 3.4, 4.8], "bonds_at_the_saddle": "N–H 1.34 Å", "log10_prefactor": 14.3}, {"step": "NH* → H* + N*", "times": "2", "rev-vdW-DF2": [-0.26, 0.97, 4.3, 5.8, 6.9], "r²SCAN+rVV10": [-0.31, 1.05, 3.4, 5.1, 6.3], "optB88-vdW": [-0.27, 1.03, 3.6, 5.3, 6.5], "RPBE": [-0.29, 1.04, 3.6, 5.2, 6.4], "bonds_at_the_saddle": "N–H 1.43 Å", "log10_prefactor": 14.4}, {"step": "F* + H* → HF*", "times": "4", "rev-vdW-DF2": [2.13, 2.24, -9.4, -5.3, -2.5], "r²SCAN+rVV10": [2.36, 2.49, -12.1, -7.6, -4.4], "optB88-vdW": [2.2, 2.32, -10.3, -6.1, -3.1], "RPBE": [2.09, 2.26, -9.7, -5.6, -2.7], "bonds_at_the_saddle": "F–H 1.19 Å", "log10_prefactor": 14.3}, {"step": "HF* → HF(g)", "times": "6", "rev-vdW-DF2": [0.55, 0.55, 8.8, 9.8, 10.5], "r²SCAN+rVV10": [0.67, 0.67, 7.6, 8.8, 9.6], "optB88-vdW": [0.55, 0.55, 8.8, 9.8, 10.5], "RPBE": [0.27, 0.27, 11.8, 12.3, 12.6], "log10_prefactor": 14.7}, {"step": "2 N* → N2*", "rev-vdW-DF2": [1.49, 1.7, -5.1, -2.0, 0.3], "r²SCAN+rVV10": [1.68, 1.91, -7.3, -3.8, -1.3], "optB88-vdW": [1.53, 1.74, -5.5, -2.3, 0.0], "RPBE": [1.61, 1.84, -6.6, -3.2, -0.8], "bonds_at_the_saddle": "N–N 1.72 Å", "log10_prefactor": 13.0}, {"step": "N2* → N2(g)", "rev-vdW-DF2": [1.91, 1.91, -3.3, 0.2, 2.6], "r²SCAN+rVV10": [2.03, 2.03, -4.6, -0.9, 1.7], "optB88-vdW": [1.79, 1.79, -2.1, 1.2, 3.5], "RPBE": [0.99, 0.99, 6.4, 8.2, 9.5], "log10_prefactor": 17.0}]}]}, "competing_reactions": {"fastest_steps_of_each_reactant_and_ligand": {"NH3*": [{"step": "NH3* + N* → NH2* + NH*", "rev-vdW-DF2": [-1.04, 0.44, 8.8, 9.3, 9.7], "r²SCAN+rVV10": [-1.16, 0.51, 8.0, 8.6, 9.1], "optB88-vdW": [-1.04, 0.46, 8.6, 9.1, 9.6], "RPBE": [-0.95, 0.64, 6.7, 7.6, 8.2], "bonds_at_the_saddle": "N–H 1.26 Å, N–H 1.36 Å", "log10_prefactor": 13.2}, {"step": "NH3* → NH2* + H*", "rev-vdW-DF2": [-1.3, 0.65, 6.8, 7.7, 8.4], "r²SCAN+rVV10": [-1.47, 0.62, 7.0, 7.9, 8.5], "optB88-vdW": [-1.31, 0.68, 6.4, 7.4, 8.1], "RPBE": [-1.24, 0.74, 5.8, 6.9, 7.6], "bonds_at_the_saddle": "N–H 1.37 Å", "log10_prefactor": 13.4}, {"step": "NH3* → NH3(g)", "rev-vdW-DF2": [1.19, 1.19, 3.4, 5.4, 6.7], "r²SCAN+rVV10": [1.3, 1.3, 2.2, 4.4, 5.9], "optB88-vdW": [1.19, 1.19, 3.4, 5.3, 6.7], "RPBE": [0.76, 0.76, 7.9, 9.1, 9.9], "log10_prefactor": 15.8}]}, "the_precursor_alone": {"about": "One dose and purge of the precursor on the clean face at 400 °C, in rev-vdW-DF2's simulation.", "gases_given_off_less_taken_up_per_nm2": {"MoF6(g)": -6.3, "MoF5(g)": 4.3, "MoF4(g)": 0.008}, "left_on_each_nm2": {"F*": 16}, "doubt": "For its gases to leave at 400 °C, the model's crowding has to weaken their binding: MoF5's by at least 2.1 eV. On a real face they may stay, or react in another way.", "one_of_its_routes": "MoF6(g) → MoF5(g) + F*", "steps": [{"step": "MoF6(g) → MoF4* + 2 F*", "values": "as above"}, {"step": "MoF4* + F* → MoF5*, with no saddle by assumption", "note": "Many starts of MoF5* fell apart as they relaxed on the learned potential PET-MAD, so the simulation lets it split and rejoin with no saddle, beside any path that has one. DFT didn't test that.", "reaction_energy_eV": {"rev-vdW-DF2": 1.45, "r²SCAN+rVV10": 1.57, "optB88-vdW": 1.43, "RPBE": 1.4}}, {"step": "MoF5* → MoF5(g)", "rev-vdW-DF2": [4.74, 4.74, -31.0, -22.4, -16.4], "r²SCAN+rVV10": [5.25, 5.25, -36.4, -26.8, -20.2], "optB88-vdW": [4.81, 4.81, -31.7, -23.0, -16.8], "RPBE": [3.26, 3.26, -15.2, -9.3, -5.2], "log10_prefactor": 19.3}]}, "by_thermodynamics": {"about": "Each reactant's most favourable overall reaction by itself or with the film, whatever its rate, among the calculated solids and this network's gases, by rev-vdW-DF2's free energy at 300 °C.", "MoF6": "none", "NH3": {"reaction": "2 Mo(s) + NH3(g) → Mo2N(s) + 3/2 H2(g)", "electronic energy, and free energy at 200, 300 and 400 °C with each gas at 1 bar, in eV": {"rev-vdW-DF2": [-0.29, -0.78, -0.82, -0.86], "r²SCAN+rVV10": [-0.12, -0.61, -0.64, -0.69], "optB88-vdW": [-0.35, -0.84, -0.88, -0.92], "RPBE": [0.37, -0.12, -0.16, -0.2]}, "agreement": "The functionals agree on the sign at 300 °C, where they differ by up to 0.72 eV, or 115% of its mean size."}}, "decomposition_in_the_gas": {"method": "Single points in Gaussian bases in our DFT code, on PBE0-D3(BJ) structures, for the single steps that a search with the learned potential OrbMol-v2 found likeliest. Saddles have transition-state theory's rates, and bonds that break without one a ceiling, from rejoining at every collision. The rates are for 10 Pa of the vapour in 100 Pa of N2, and are forward ones alone, so less is lost where the products rejoin. Surfaces, chains and routes of several steps aren't counted, and can be far faster. Against 5 measured rates of silanes' and aluminium alkyls' eliminations at high pressure, the rates were off by a mean factor of 18.1 in ωB97M-V, 19.8 in PBE0-D3(BJ) and 86.0 in r²SCAN-D4. As free-energy barriers, in ωB97M-V, 8 differences between them of over 0.2 eV (0.68 on average) were 29% off, and 100% had the right sign. So ωB97M-V missed our pass mark (tenfold, with differences under 50% off and 85% right in sign). No transition metal's rate was checked, nor the slowing at low pressure. These rates aren't in the simulation.", "MoF6": {"fastest_at_400_°C": "MoF6 → MoF5 + F", "log10 of a ceiling on the calculated channels' forward rate per second at 200, 300 and 400 °C": {"ωB97M-V": [-19.4, -12.8, -8.2], "PBE0-D3(BJ)": [-20.0, -13.2, -8.6], "r²SCAN-D4": [-26.0, -18.2, -12.8], "ωB97M(2)": [-21.4, -14.5, -9.6], "CCSD(T)": [-19.9, -13.2, -8.6]}}, "NH3": {"fastest_at_400_°C": "NH3 → NH2 + H", "log10 of a ceiling on the calculated channels' forward rate per second at 200, 300 and 400 °C": {"ωB97M-V": [-38.2, -29.6, -23.6], "PBE0-D3(BJ)": [-36.8, -28.6, -22.7], "r²SCAN-D4": [-36.3, -28.1, -22.3], "ωB97M(2)": [-38.4, -29.8, -23.8], "CCSD(T)": [-37.9, -29.4, -23.5]}}}}, "simulated_growth": {"about": "Simulated every 25 °C. Growth is the metal's atoms a nm² in the last cycle, and counts from 0.15. It's unlimited, as in chemical vapour deposition, if it's over 30 or if a dose of the precursor by itself still deposits over a quarter as much after 200 to 1,900 s of it, on the shared steps, which lack any traps or routes that this cycle's add. That deposit may then still be changing, by tenfold or more. What one reactant deposits otherwise is named at about that share, and etching is a net loss of the metal. Such rates assume an endless supply of gas. Self-limited growth needn't be saturated, since the cycle may clear the residues that stop a reactant by itself. A window is where growth is self-limited, the metal's share of the deposit is within 9 at.% of the film's, the precursor doesn't go on depositing with its residues, and no foreign solid is named. One is named only if it's favoured at the end of every dose (in unlimited growth, of the precursor's), among the elements and the incomplete set of compounds, nearly all binary, that were calculated. The face also has to hold over one atom a nm² of each of its foreign elements, even if only in whole ligands, so a solid may be favoured within a window too. Of several, the one that gains most for each of its atoms is named, though another may be more stable. All four functionals put every checked deposition from a halide, a carbonyl or RuO4 too far uphill, by about half of its enthalpy's mean size, so a lack of growth, or etching, may be false even where they agree.", "doubt": "In the model all sites are alike, and each fragment and top has the best place that was found, so on this face every site can act as the step's edge, and the terraces have no paths of their own. Up to 400 °C the film is etched as MoF5 in only some functionals (350 °C in rev-vdW-DF2; 325 to 400 °C in optB88-vdW; 250 to 375 °C in RPBE), so that may be their error. Up to 400 °C the film is etched as MoF4 in only some functionals (400 °C in RPBE), so that may be their error. Near or below the simulated amounts of N*, DFT's layers rebuild the face or react, so their saturation is unsure, and a real face may go on reacting.", "rev-vdW-DF2": {"outcomes": {"50 to 250 °C": "no growth of Mo, with solid MoN favoured", "275 °C": "no growth of Mo, with solid Mo2N favoured", "300 to 350 °C": "etching", "375 to 400 °C": "no growth of Mo", "425 to 500 °C": "self-limited growth", "525 °C": "no growth of Mo", "550 to 650 °C": "etching"}, "°C": [100, 150, 200, 250, 300, 350, 400], "Mo in a cycle": [0, 0, 0, 0, -0.15, -0.18, 0.091], "Mo from the precursor alone": [0, 0, 0, 0, 0, 0, 0], "at_400_°C_where_the_cycles_give_no_growth": {"left_on_each_nm2": {"F*": 9.7, "N*": 7.5}, "most_limiting_step": "NH3* + F* → NH2* + HF*, in the dose and purge of NH3. Its barrier on the bare face is 1.16 eV. Made ten times faster both ways, it raises the growth a few cycles later from 0.091 to 0.8, the most of 15 tried that pile up no residue. Over the last 20 of 200 more cycles the mean growth is 0.8 with that haste, and 0.091 without."}}, "r²SCAN+rVV10": {"outcomes": {"50 °C": "no growth of Mo, with solid MoF3 favoured", "75 to 100 °C": "no growth of Mo, with solid MoN favoured", "125 to 325 °C": "no growth of Mo, with solid MoF3 favoured", "350 to 425 °C": "no growth of Mo", "450 to 650 °C": "self-limited growth"}, "°C": [100, 150, 200, 250, 300, 350, 400], "Mo in a cycle": [0, 0, 0, 0, 0, -0.057, -0.075], "Mo from the precursor alone": [0, 0, 0, 0, 0, 0, 0], "at_400_°C_where_the_cycles_give_no_growth": {"left_on_each_nm2": {"F*": 12, "N*": 7.7}, "most_limiting_step": "NH3* + F* → NH2* + HF*, in the dose and purge of NH3. Its barrier on the bare face is 1.20 eV. Made ten times faster both ways, it raises the growth a few cycles later from -0.075 to 0.34, the most of 15 tried that pile up no residue. Over the last 20 of 200 more cycles the mean growth is 0.34 with that haste, and -0.075 without."}}, "optB88-vdW": {"outcomes": {"50 to 175 °C": "no growth of Mo, with solid MoN favoured", "200 to 225 °C": "no growth of Mo, with solid MoF3 favoured", "250 to 275 °C": "no growth of Mo, with solid MoN favoured", "300 °C": "no growth of Mo", "325 to 400 °C": "etching", "425 °C": "no growth of Mo", "450 to 500 °C": "self-limited growth", "525 °C": "no growth of Mo", "550 to 650 °C": "etching"}, "°C": [100, 150, 200, 250, 300, 350, 400], "Mo in a cycle": [0, 0, 0, 0, -0.0077, -0.29, -0.17], "Mo from the precursor alone": [0, 0, 0, 0, 0, 0, 0], "at_300_°C_where_the_cycles_give_no_growth": {"left_on_each_nm2": {"F*": 14, "N*": 9.0}}}, "RPBE": {"outcomes": {"50 to 225 °C": "no growth of Mo, with solid MoF3 favoured", "250 to 650 °C": "etching"}, "°C": [100, 150, 200, 250, 300, 350, 400], "Mo in a cycle": [0, 0, 0, -0.49, -1.0, -26, -48000], "Mo from the precursor alone": [0, 0, 0, -0.02, -1.0, -26, -48000], "at_225_°C_where_the_cycles_give_no_growth": {"left_on_each_nm2": {"F*": 13, "N*": 8.9}}}, "rev-vdW-DF2, if every adsorbate crowds every other": {"50 to 400 °C": "no growth of Mo, with solid MoF3 favoured", "425 to 450 °C": "no growth of Mo", "475 °C": "etching", "500 °C": "self-limited growth", "525 °C": "no growth of Mo", "550 to 650 °C": "etching"}, "rev-vdW-DF2, if a metal atom can join or leave the film with one halogen, as at a kink": {"50 to 250 °C": "no growth of Mo, with solid MoN favoured", "275 °C": "etching, with solid Mo2N favoured", "300 to 650 °C": "etching"}}, "one_simulated_cycle": {"about": "Cycle 4 of rev-vdW-DF2's simulation at 425 °C, on each nm². Only the largest amounts are given.", "doses": [{"dose": "MoF6", "gases_given_off_less_taken_up": {"MoF6(g)": -4.8, "MoF5(g)": 4.1, "N2(g)": 0.095, "MoF4(g)": 0.012}, "left_after_its_purge": {"F*": 16, "N*": 7.0}}, {"dose": "NH3", "gases_given_off_less_taken_up": {"H2(g)": 1300, "NH3(g)": -890, "N2(g)": 440, "HF(g)": 6.6, "MoF5(g)": 0.23, "MoF6(g)": 0.056}, "left_after_its_purge": {"F*": 8.1, "N*": 7.2}}]}, "simulated_window_up_to_400_°C": {"rev-vdW-DF2": "none", "r²SCAN+rVV10": "none", "optB88-vdW": "none", "RPBE": "none", "agreement": "No functional has one.", "rev-vdW-DF2, if every adsorbate crowds every other": "none", "rev-vdW-DF2, if a metal atom can join or leave the film with one halogen, as at a kink": "none", "solids_within_a_cycle": "At 425 °C rev-vdW-DF2 favours solid Mo2N after NH3, by 0.04 eV an atom. The model keeps such atoms on top, for another dose to remove, so a real film may be less pure, or that solid."}}